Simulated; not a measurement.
{"formula": "TlScMo2O8", "space_group": "P-3m1", "property": "Seebeck coefficient against doping and temperature", "of": {"carriers": "holes"}, "method": {"name": "Boltzmann equation at a constant relaxation time, on HSE06's bands with spin–orbit coupling", "program": "The DFT code and BoltzTraP2 26.3.1", "known_error": "In our only tests with gaps over 1 eV in r²SCAN, on three oxides and TiCoSb, whose gaps reach 2.2 eV, it fell short of all 14 measured coefficients, typically by a third. Our tests had bands that were fitted to HSE06's levels at fewer k-points."}, "notes": ["Each mass is that of one parabolic band with as many holes and the same conductivity or Seebeck coefficient.", "While one sign of carrier conducts, the coefficient depends on how the relaxation time changes with energy, and not on its length. The second set of values has scattering in proportion to the density of states, which in doped crystals missed measurements by more, nearly always falling short, and sometimes had the wrong sign.", "The highest power factor is sought among the dopings of 10¹⁷ to 10²¹ per cm³ that give the coefficient the carriers' own sign, and leave the Fermi level within 0.5 eV of the gap.", "Doping only moves the Fermi level in the static crystal's bands, which is crude at 10²¹ per cm³. Phonon drag and polarons are left out, and whether the crystal can be so doped or so heated isn't calculated.", "The remaining notes are on the crystal's structure and ground state.", "A real form can lie above another if it is made at high pressure or temperature. DFT can also misrank two forms, as r²SCAN puts rutile above anatase, and hcp Co above bcc.", "In a wide-gap oxide of Ti, V, Nb, Ta, Mo or W, the gap in r²SCAN is typically 0 to 15% below the measured edge of absorption, by our tests."], "caution": "Some of these results are doubtful; see the notes after them.", "values": {"net_doping_per_cm3": [1e+18, 1e+19, 1e+20, 1e+21], "seebeck_coefficient_microvolt_per_K": {"300 K": [644, 447, 262, 117], "600 K": [744, 545, 348, 157], "900 K": [776, 578, 380, 182]}, "seebeck_coefficient_with_scattering_by_density_of_states_microvolt_per_K": {"300 K": [539, 342, 156, 64], "600 K": [673, 475, 282, 124], "900 K": [733, 535, 338, 154]}, "seebeck_coefficient_by_axis_microvolt_per_K": {"a": {"300 K": [588, 391, 201, 25], "600 K": [673, 474, 277, 89], "900 K": [776, 578, 383, 226]}, "c": {"300 K": [657, 461, 276, 127], "600 K": [753, 554, 357, 163], "900 K": [776, 578, 380, 178]}}, "conductivity_over_relaxation_time_1e18_per_ohm_m_s": {"300 K": [0.014, 0.14, 1.4, 10], "600 K": [0.01, 0.1, 0.99, 8.7], "900 K": [0.008, 0.08, 0.79, 7.1]}, "conductivity_over_relaxation_time_by_axis_1e18_per_ohm_m_s": {"a": {"300 K": [0.0043, 0.042, 0.37, 1.6], "600 K": [0.0017, 0.017, 0.16, 0.95], "900 K": [0.0011, 0.011, 0.11, 0.83]}, "c": {"300 K": [0.034, 0.34, 3.3, 28], "600 K": [0.027, 0.27, 2.6, 24], "900 K": [0.022, 0.22, 2.2, 20]}}, "fermi_level_below_the_valence_band_top_eV": {"300 K": [-0.12, -0.06, 0.0, 0.09], "600 K": [-0.32, -0.2, -0.08, 0.06], "900 K": [-0.54, -0.36, -0.18, 0.02]}, "conductivity_mass_in_electron_masses": {"300 K": [2.0, 2.0, 2.1, 2.7], "600 K": [2.8, 2.8, 2.9, 3.3], "900 K": [3.5, 3.5, 3.6, 3.9]}, "seebeck_mass_in_electron_masses": {"300 K": [3.2, 3.2, 3.5, 4.4], "600 K": [3.5, 3.5, 3.5, 3.3], "900 K": [3.0, 3.0, 3.0, 2.7]}, "highest_power_factor_over_relaxation_time_1e10_W_per_m_K2_s": {"300 K": 15, "600 K": 22, "900 K": 24}, "doping_at_that_power_factor_per_cm3": {"300 K": 7e+20, "600 K": 7e+20, "900 K": 9e+20}, "seebeck_coefficient_at_that_power_factor_microvolt_per_K": {"300 K": 140, "600 K": 183, "900 K": 192}, "gap_of_these_bands_eV": 4.79}, "structure": {"cell": {"a": 5.815, "c": 7.42}, "sites": [["Tl", "1a", 0, 0, 0], ["Sc", "1b", 0, 0, 0.5], ["Mo", "2d", "1/3", "2/3", 0.2545], ["O", "2d", "1/3", "2/3", 0.0225], ["O", "6i", 0.1658, 0.8342, 0.3311]], "relaxed_in": "r²SCAN", "starting_structure": "a calculated one from the Materials Project"}, "ground_state": {"method": "r²SCAN", "program": "dft", "energy_above_hull_meV_per_atom": 7, "magnetic_order": "none"}, "notes_on_the_results": {"notes": ["HSE06's levels were calculated at every k-point. A rough fit to them, from r²SCAN's bands, served only to choose the first of those k-points.", "The bands have a gap of 4.79 eV, against a gap of 3.90 eV in r²SCAN with spin–orbit coupling.", "Within 0.3 eV of their top, the valence bands have maxima at A (one valley) and at H (2 valleys, 0.07 eV lower). Valleys with a barrier of under 15 meV between them count as one. Where two bands cross, the interpolation can make the crossing look like a valley.", "The sums count the calculated bands' states within 1.2 eV of the band edges, with BoltzTraP2's limit on the Fermi function's argument (fd._FD_XMAX) set to 60. For the second set, our script finds the mean squared velocity at each energy in bins of 0.005 meV, on up to eight randomly shifted k-meshes.", "BoltzTraP2 interpolated the bands from 130 k-points that symmetry leaves distinct, and misses further points near the edges by about 1 meV. As a check, the sums were repeated with those further points in the interpolation, with other random shifts. That changes the given tables of Seebeck coefficients and conductivities by 1% or less, with a coefficient's size taken as at least 86 μV/K and at most 500.", "The values without an axis are for grains of all orientations side by side. It can conduct under 5% as well in the plane of a and b as it does at best, so the coefficient there is of little use.", "The remaining notes are on the crystal's structure and ground state.", "The crystal lies 7 meV per atom above another structure of this formula, one from the Materials Project in space group Pnma."]}, "run_times": {"this_property": ["r²SCAN+SOC single point with band energies, 4 runs (12 atoms, 48 k-points): from 8 s (bands at 6 k-points) to 41 s (bands at 132 k-points) on 16 vCPUs (AMD EPYC), summing to 68 s.", "Gaussian-process model of a hybrid's correction to the bands, 4 runs: 1 to 2 s each on 4 vCPUs (AMD EPYC), summing to 6 s.", "HSE06+SOC single point with band energies, 3 runs (12 atoms, 18 k-points, light settings): from 1.9 min (bands at 16 k-points) to 2.8 min (bands at 20 k-points) on 16 vCPUs (AMD EPYC), summing to 7.1 min.", "HSE06+SOC single point with band energies (12 atoms, 18 k-points, bands at 173 k-points, light settings): 16 min on 16 vCPUs (Intel Xeon).", "BoltzTraP2, band interpolation and Boltzmann transport, 2 runs (12 atoms, 11 bands): 24 s (130 irreducible k-points) and 27 s (166 irreducible k-points) on 4 vCPUs (Intel Xeon).", "BoltzTraP2, band interpolation and search for valleys (12 atoms, 11 bands, 130 irreducible k-points): 3 s on 4 vCPUs (Intel Xeon).", "Together these used 6.5 vCPU-hours."]}}